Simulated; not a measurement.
{"formula": "CsAs4O6Br", "space_group": "P6/mmm", "property": "band gap", "method": {"name": "HSE06, without phonons or spin–orbit coupling, but for the values that name the coupling", "program": "dft", "known_error": "In our tests on crystals other than halides to which it gave 4 to 6 eV, HSE06 missed 14 measured band gaps by 0.4 eV on average, nearly always too narrow, and 28 edges of absorption by as much, either way."}, "values": {"band_gap_eV": 4.29, "gap_type": "indirect", "valence_top_at": "L", "conduction_bottom_at": "Γ", "least_direct_gap_eV": 4.6, "least_direct_gap_at": "M", "band_gap_with_spin_orbit_eV": 4.27}, "structure": {"cell": {"a": 5.274, "c": 9.454}, "sites": [["Cs", "1a", 0, 0, 0], ["As", "4h", "1/3", "2/3", 0.3052], ["O", "6i", 0.5, 0, 0.2023], ["Br", "1b", 0, 0, 0.5]], "relaxed_in": "r²SCAN+rVV10", "starting_structure": "a calculated one, made by putting other elements into a structure from the Materials Project or the Crystallography Open Database and relaxing it with the learned potential PET-OMat"}, "ground_state": {"method": "r²SCAN+rVV10", "program": "dft", "energy_above_hull_meV_per_atom": 0, "band_gap_eV": 3.58, "magnetic_order": "none"}, "notes_on_the_results": {"notes": ["The gap with spin–orbit coupling is HSE06's, less the 0.02 eV that the coupling takes from the gap in r²SCAN on this structure."]}, "run_times": {"this_property": ["HSE06 single point with band energies (12 atoms, 32 k-points, bands at 3 k-points): 10 s on 16 vCPUs (AMD EPYC).", "r²SCAN single point, 2 runs (12 atoms): 5 s (75 k-points) and 7 s (196 k-points) on 4 vCPUs (AMD EPYC).", "r²SCAN single point with band energies, 2 runs (12 atoms, 75 k-points): 6 s (bands at 17 k-points) and 7 s (bands at 49 k-points) on 4 vCPUs (AMD EPYC).", "r²SCAN+SOC single point with band energies (12 atoms, 75 k-points, with a search for the band edges over many further k-points): 7 s on 16 vCPUs (AMD EPYC).", "Together these used 6.2 vCPU-minutes.", "Of these, the runs added for a study of the band edges with spin–orbit coupling (methods run: r²SCAN, r²SCAN+SOC) used 3.5 vCPU-minutes.", "A calculation may also rest on runs that weren't added for it."]}}